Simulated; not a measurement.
{"property": "capture of carriers at a defect's level", "host": "β-Ga₂O₃", "formula": "Ga2O3", "space_group": "C2/m", "defect": "F on a site of O next to a vacancy of O", "symbol": "F_O–v_O", "level": "(+2/+1)", "lies_on": "site 1 of O's 3 kinds (3 Ga at a mean 1.91 Å in the crystal) and site 3 of O's 3 kinds (3 Ga at a mean 1.87 Å in the crystal)", "method": "Every value is calculated by DFT, and not measured, in our plane-wave PAW DFT code. Each is under its method's name: the screened hybrid HSE06; DD-r²SCAN, which is r²SCAN with a share of 1/ε∞ = 0.265 of unscreened exact exchange; the middle-range hybrid HISS; or plain r²SCAN, whose gap is too narrow. The cell has 170 sites, on r²SCAN's lattice, with one mean-value k-point and smooth cutoffs centred on 510 eV (HSE06 and HISS) and 570 eV (DD-r²SCAN and r²SCAN). Each charge's start came from a search of many sites, shapes and spins in r²SCAN and HSE06, on an earlier build. HSE06 relaxed those starts. To find two states that a downhill path joins, one charge's structure is then given the other charge and relaxed. Each method relaxed both states at those spins, and followed each along the line through the minima, with closed shells kept unpolarised. Lower electronic states were searched for at both minima's structures, and not at the other points. The points take a looser SCF tolerance than the default, which moved a test's energy by under 0.2 meV. Where the carrier leaves its orbital on the defect, the difference of the two curves is extended as a straight line. Levels have Kumagai and Oba's correction (Phys. Rev. B 89, 195205), and count from that method's own band edges. The ions beyond the cell are added, as a second vibration that a point charge displaces, to the relaxation energies, Huang–Rhys factors, light, barriers and cross-sections. Cross-sections follow Alkauskas, Yan and Van de Walle (Phys. Rev. B 90, 075202), on each method's anharmonic curves. All take HSE06's electron–phonon coupling with the bands within 26 meV of the edge, uncorrected for the cell's charge, and a point charge's Sommerfeld factor at HSE06's harmonic mean mass. That analysis is by our own code. There is no spin–orbit coupling, dispersion term, vibrational entropy or narrowing of the gap by vibrations.", "lab_check": {"result": "This kind missed most of the marks that were set before it was compared with measurements. Only its levels passed. The figures are HSE06's, mostly for Si, Ge and GaN, and no gate oxide or silicon nitride was checked.", "levels": "Passed in HSE06 and DD-r²SCAN, and missed in the other two. 55 of 57 were found, and missed by 0.13 eV on average (10% of the gap), and by up to 0.67. DD-r²SCAN's missed by 0.13, HISS's by 0.18 and r²SCAN's by 0.28. Differences within a host missed by 0.14 eV, which is 90% of their mean size, though those over 0.2 eV had the right sign in 93% of pairs. The only three in oxides (Ga₂O₃ and ZnO) were all about 0.4 eV too shallow (34 to 71% of their depth). HSE06's gaps of GaN and AlN are 8% too narrow, and the other hybrids' 5 to 16% too wide. Oxides' gaps may be further off.", "relaxation_energies": "Missed. 20 were too large by 0.17 eV on average (53% of the measured mean), as an offset and not a factor, and the other hybrids' were larger still. In GaN about 0.07 eV of that comes from how the measured ones are defined. Changes within a host were good to 28%, and those over 0.1 eV had the right sign in 96% of pairs. Ten phonon energies were 37% too low, largely as they leave out the ions beyond the cell.", "light": "Missed. All 16 energies were too low, by 0.45 eV on average (17%; DD-r²SCAN's missed by 12% and HISS's by 11%) and by up to 1.3 in ZnO, though changes over 0.2 eV within a host all had the right sign. Ten widths in GaN were within 11% on average, but their order was unreliable.", "cross_sections": "Missed badly. 30 of 44 got a value. The 16 that release under three times their relaxation energy were off by a median factor of 10, and by up to 10⁵. The other 14 were off by a median factor of about 6,000, and by up to 10¹⁰ or more, nearly all too low, as were all 7 at attractive centres.", "barriers": "Missed. The cross-sections' own had a value for only 11, which missed by 0.02 eV on average, or as much as their size. Of the 16 classical barriers on the curves, 8 were under 0.1 eV, and the rest were 0.12 to 2.3 eV. So a high barrier or a small cross-section here doesn't show that the real capture is slow."}, "known_error": "A random sample, of 69 levels of 25 defects, was repeated in HSE06 in a cell about twice as large, at one k-point. In gaps over 2 eV the levels moved by 0.3% of the gap on average, the relaxation energies by 1.5% of their mean and the barriers by 5% of theirs. In narrower gaps those were 1.3%, 7% and 27%, the last mostly in a few cases. Cross-sections typically moved under twofold, but at worst by over 10⁵ (in Ge). By the later, fuller set of those repeats, about one in nine distances between the minima, and one in seven Huang–Rhys factors, moved by 10% or more. Searching 26 crossings in all coordinates changed their barriers by about 20% of their mean, and lowered 5 by over 0.1 eV. In a small cell, VASP's HSE06 repeated 172 sums of the two relaxation energies to 0.3% of their mean in the wider gaps, and to 0.5% in the narrower. In one more it ended in another electronic state, and was 55% higher. A barrier that rests on an extended curve is rough. Searching 61 defects again, with three times the random moves, found a lower state at 7 of their 183 stable charges (4%).", "definitions": "Q is the mass-weighted distance along the straight line from the higher charge's minimum (x = 0) to the lower's (x = 1). A charge's relaxation energy is its energy at the other's structure above its own minimum. Its phonon energy is from the cell's curvature along Q about that minimum, and its Huang–Rhys factor counts the phonons in its relaxation. A barrier on the curves is the least classical energy at which the two states meet, with the carrier at its band's edge. Tunnelling or a crossing off the line can make a real activation energy far lower, and a repulsive centre's field adds to it. Marcus's is (released − λ)²/4λ, for the mean relaxation energy λ, where the two are within twofold. A capture is inverted if it releases more than the final charge's relaxation energy. Light's energies are vertical ones, between the level and that band's edge. They're given where they lie in the gap and both charges keep the carrier on the defect, and don't show that it glows. A width is at half height, for a Gaussian. It takes one vibration along the line for all those in the cell, and so is narrower than they would give wherever soft and stiff ones both take part. A cross-section is for direct capture by many phonons alone, into one final structure, and is the coefficient over √(3kT/m), with the density-of-states mass. It leaves out capture through excited or hydrogen-like states, other vibrations, Auger capture and light, so a real one can be far larger. The carrier is taken to be in its band, though many oxides trap holes by themselves. A host's atom between the sites, with an empty site beside it, has sometimes just swung aside by about 1 Å, with its bonds whole. A small v is a vacancy.", "notes_with_values_in_HSE06_unless_they_name_another_method": ["In this host HSE06 traps a hole with no defect, about 0.24 eV from its band's edge. So a defect binds one only by as much as its level is deeper than that.", "Some of these results are doubtful; see the notes after them."], "band_gap_eV": {"HSE06": 4.21, "DD-r²SCAN": 5.54, "HISS": 5.39, "r²SCAN": 3.02}, "level_above_valence_band_eV": {"HSE06": 1.3, "DD-r²SCAN": 2.09, "HISS": 1.99, "r²SCAN": 0.46}, "distance_between_the_minima_u½Å": {"HSE06": 3.62, "DD-r²SCAN": 3.81, "HISS": 3.86, "r²SCAN": 3.43}, "longest_move_of_an_atom_Å": {"HSE06": 0.31, "DD-r²SCAN": 0.33, "HISS": 0.33, "r²SCAN": 0.29}, "part_of_each_relaxation_energy_from_ions_beyond_the_cell_eV": 0.3, "states": [{"charge": 2, "net_spin_μB": 1, "structure_in_HSE06": "One F lies on a 3-fold site of O, with 3 Ga at 1.92 to 2.21 Å. A 3-fold site of O is empty, 2.86 Å from the F.", "relaxation_is_a_rough_one_from_an_extended_curve_in": "r²SCAN", "relaxation_energy_eV": {"HSE06": 1.24, "DD-r²SCAN": 1.39, "HISS": 1.46, "r²SCAN": 1.04}, "phonon_energy_meV": {"HSE06": 23, "DD-r²SCAN": 24, "HISS": 24, "r²SCAN": 23}, "Huang_Rhys_factor": {"HSE06": 44.0, "DD-r²SCAN": 50.0, "HISS": 52.0, "r²SCAN": 37.0}}, {"charge": 1, "net_spin_μB": 0, "structure_in_HSE06": "One F lies on a 3-fold site of O, with 3 Ga at 2.05 to 2.13 Å and 1 O at 2.62 Å. A 3-fold site of O is empty, 2.91 Å from the F. Of the host's other atoms, these have drawn together: Ga–Ga from 3.04 to 2.51 Å.", "relaxation_energy_eV": {"HSE06": 1.47, "DD-r²SCAN": 1.6, "HISS": 1.67, "r²SCAN": 1.33}, "phonon_energy_meV": {"HSE06": 31, "DD-r²SCAN": 31, "HISS": 31, "r²SCAN": 30}, "Huang_Rhys_factor": {"HSE06": 42.0, "DD-r²SCAN": 46.0, "HISS": 47.0, "r²SCAN": 38.0}}], "electron_capture": {"reaction": "F_O–v_O(+2) + e⁻ → F_O–v_O(+1)", "centre": "attractive", "energy_released_eV": {"HSE06": 2.91, "DD-r²SCAN": 3.45, "HISS": 3.4, "r²SCAN": 2.56}, "barrier_rests_on_an_extended_curve_in": "HSE06 and r²SCAN", "Marcus's_barrier_eV": {"HSE06": 0.45, "DD-r²SCAN": 0.64, "HISS": 0.54, "r²SCAN": 0.4}, "emitted_light_eV": {"HSE06": 1.44, "DD-r²SCAN": 1.85, "HISS": 1.73, "r²SCAN": 1.24}, "its_width_at_0_K_eV": {"HSE06": 0.54, "DD-r²SCAN": 0.56, "HISS": 0.57, "r²SCAN": 0.52}, "absorbed_light_that_frees_the_carrier_eV": {"HSE06": 4.15, "DD-r²SCAN": 4.84, "HISS": 4.86}, "doubts_on_the_cross_section": "An attractive centre often captures much faster through its hydrogen-like states.", "direct_multiphonon_cross_section_at_300_K_cm²": {"HSE06": 1.3e-16, "DD-r²SCAN": 6e-19, "HISS": 7.1e-18, "r²SCAN": 8.9e-16}, "its_range_among_the_hybrids_in_decades": 2.3, "in_HSE06": {"coupling_eV_per_u½Å": 0.096, "coupling_taken_at": "F_O–v_O(+1)", "Sommerfeld_factor_at_300_K": 15.0, "coefficient_at_300_K_cm³_per_s": 2.9e-09, "cross_section_cm²": {"150 K": 1.4e-17, "450 K": 7.8e-16}, "its_activation_energy_near_300_K_eV": 0.11}}, "hole_capture": {"reaction": "F_O–v_O(+1) + h⁺ → F_O–v_O(+2)", "centre": "repulsive", "energy_released_eV": {"HSE06": 1.3, "DD-r²SCAN": 2.09, "HISS": 1.99, "r²SCAN": 0.46}, "barrier_rests_on_an_extended_curve_in": "HSE06", "barrier_on_the_curves_eV": {"HSE06": 0.0, "HISS": 0.07}, "Marcus's_barrier_eV": {"HSE06": 0.0, "DD-r²SCAN": 0.06, "HISS": 0.03, "r²SCAN": 0.11}, "emitted_light_eV": {"HSE06": 0.06, "DD-r²SCAN": 0.7, "HISS": 0.53}, "its_width_at_0_K_eV": {"DD-r²SCAN": 0.52}, "absorbed_light_that_frees_the_carrier_eV": {"HSE06": 2.77, "DD-r²SCAN": 3.69, "HISS": 3.66, "r²SCAN": 1.79}, "doubts_on_the_cross_section": "A point charge overstates the repulsion of so heavy or weakly screened a carrier.", "direct_multiphonon_cross_section_at_300_K_cm²": {"HSE06": 2.1e-20, "DD-r²SCAN": 9.8e-22, "HISS": 4.1e-21, "r²SCAN": 4.7e-22}, "its_range_among_the_hybrids_in_decades": 1.3, "in_HSE06": {"coupling_eV_per_u½Å": 0.005, "coupling_taken_at": "F_O–v_O(+2)", "Sommerfeld_factor_at_300_K": 1.4e-05, "coefficient_at_300_K_cm³_per_s": 1.3e-13, "cross_section_cm²": {"150 K": 7.9e-22, "450 K": 8.8e-20}, "its_activation_energy_near_300_K_eV": 0.1}}, "agreement_between_methods": {"the_level_lies": {"in the gap's lower half": "HSE06, DD-r²SCAN, HISS and r²SCAN"}, "the_lower_barrier_on_the_curves_is": {"the hole's": "HSE06, DD-r²SCAN, HISS and r²SCAN"}, "the_electron's_capture_is": {"inverted": "HSE06, DD-r²SCAN, HISS and r²SCAN"}, "the_hole's_capture_is": {"inverted": "HSE06, DD-r²SCAN and HISS", "not inverted": "r²SCAN"}, "range_of_λ_among_the_hybrids_as_percent_of_its_mean": 14}, "atoms_in_HSE06": {"orbital_that_takes_the_carrier": "By Löwdin's projections at x = 0.5 and one k-point, which can make like atoms differ, it has 32% on Ga1 (mostly p), 20% on Ga2 (mostly p), 6% on O3 (mostly p), 6% on O2 (mostly p) and 5% on O1 (mostly p), and 3% on the half of the atoms that is furthest from the defect.", "bonds_and_near_distances_that_change_most_Å_from_+2_to_+1": ["Ga1–Ga2 2.959 → 2.512", "Ga4–Ga2 3.698 → 3.409", "Ga4–Ga1 3.441 → 3.239", "Ga1–F1 1.917 → 2.050", "Ga5–F1 2.210 → 2.109", "Ga2–O1 1.820 → 1.908", "Ga1–O3 1.818 → 1.885", "Ga2–O2 1.798 → 1.865"], "shortest_distances_between_a_vacancy's_neighbours_Å": ["Ga–Ga 2.96 → 2.51 (3.04 in the perfect crystal)", "Ga–Ga 3.44 → 3.24 (3.33 in the perfect crystal)", "Ga–Ga 3.70 → 3.41 (3.33 in the perfect crystal)"], "columns": "atom | place at x = 0, in Å from the defect's middle | move to x = 1, in Å | moments at x = 0 and 1, in μB | Bader charges likewise", "nearest_atoms": ["F1 | 0.73 -0.74 0.98 | -0.01 -0.03 0.06 | 0.04 0.00 | -0.80 -0.81", "Ga1 | 0.23 -0.65 -0.87 | -0.10 0.19 -0.03 | 0.36 0.00 | 1.53 1.26", "Ga2 | 0.41 2.29 -0.64 | -0.16 -0.26 -0.04 | 0.19 0.00 | 1.75 1.51", "Ga3 | 0.35 0.84 2.42 | 0.01 0.00 -0.04 | 0.01 0.00 | 2.07 2.06", "Ga4 | -2.88 0.75 -1.35 | 0.04 0.00 0.01 | 0.04 0.00 | 1.98 1.97", "Ga5 | 0.33 -2.40 2.38 | 0.01 0.03 -0.02 | 0.00 0.00 | 2.06 2.06", "O1 | 1.61 2.23 -2.00 | 0.00 0.02 0.00 | 0.04 0.00 | -1.32 -1.34", "O2 | 0.71 2.23 1.13 | 0.00 0.00 -0.02 | 0.05 0.00 | -1.31 -1.33", "O3 | 1.63 -0.76 -2.02 | -0.01 -0.01 0.00 | 0.07 0.00 | -1.32 -1.34", "Ga6 | 0.26 5.29 -0.68 | 0.00 -0.09 -0.01 | 0.00 0.00 | 1.98 1.98"]}, "curves_in_HSE06": {"columns": "x | Q in u½Å | the cell's energy in eV above its own minimum, of F_O–v_O(+2) | of F_O–v_O(+1). Brackets mark a point that the curve leaves out, as one charge's electrons are changing their state there or before it, and a dash one that wasn't obtained.", "points": ["-1.99 | -7.19 | 2.448 | –", "-1.37 | -4.97 | 1.358 | (4.265)", "-0.86 | -3.12 | 0.577 | (3.181)", "-0.40 | -1.43 | 0.129 | 2.069", "0.00 | 0.00 | 0.000 | 1.175", "0.25 | 0.90 | 0.055 | 0.700", "0.50 | 1.81 | 0.226 | 0.329", "0.75 | 2.71 | 0.521 | 0.087", "1.00 | 3.62 | 0.942 | 0.000", "1.32 | 4.78 | (1.656) | 0.165", "1.60 | 5.80 | (2.268) | 0.628", "1.88 | 6.78 | – | 1.434", "2.14 | 7.74 | – | 2.645"]}, "host_crystal": {"primitive_cell_Å": ["0.0000 3.0398 0.0000", "-1.3888 0.0000 5.6410", "6.1283 -1.5199 0.0022"], "supercell_matrix": [[-2, -2, -1], [-4, 1, 0], [1, -1, -2]], "nearest_image_Å": 12.6, "means_over_directions_in_r²SCAN": {"optical_permittivity": 3.78, "static_permittivity": 11.0, "mean_longitudinal_optical_phonon_meV": 80}, "masses_of_one_band_and_valley_in_HSE06": {"electron": {"density_of_states": 0.27, "harmonic_mean": 0.27}, "hole": {"density_of_states": 3.7, "harmonic_mean": 3.6}}}, "notes_on_the_results": {"notes_with_values_in_HSE06_unless_they_name_another_method": ["This F_O–v_O(+2) lies 0.33 eV above the lowest that was found at that charge, which lies on site 1 of O's 3 kinds (3 Ga at a mean 1.91 Å in the crystal) and site 1 of O's 3 kinds (3 Ga at a mean 1.91 Å in the crystal). The level between the two charges' lowest states, which needs a change of site, is at 1.63 eV from the valence band's edge.", "F_O–v_O(+2) is never the lowest charge (a negative U), by at least 0.63 eV: +3 and +1 are equal at 2.26 eV from the valence band's edge, though their lowest states and its own aren't all on one kind of site.", "In the search for starts this pair at +2 lay above its separated parts at every Fermi level, so there it isn't bound, and would last only while they can't move."]}, "run_times": ["HSE06 relaxation and search for lower electronic states in our DFT code, 4 runs (169 atoms): 21 to 32 s each on one H100.", "HSE06 in our DFT code: both charges' relaxations, the points of both curves, and the searches for lower electronic states (169 atoms): 178 s on one H100.", "HSE06 relaxation of the perfect supercell, and band edges in the primitive cell, in our DFT code (170 atoms): 19 s on one H200.", "HSE06 electron–phonon couplings with the band edges in our DFT code (169 atoms): 154 s on one H100.", "DD-r²SCAN in our DFT code: both charges' relaxations, the points of both curves, and the searches for lower electronic states (169 atoms): 242 s on one H100.", "DD-r²SCAN relaxation of the perfect supercell, and band edges in the primitive cell, in our DFT code (170 atoms): 23 s on one H200.", "HISS in our DFT code: both charges' relaxations, the points of both curves, and the searches for lower electronic states (169 atoms): 229 s on one H100.", "HISS relaxation of the perfect supercell, and band edges in the primitive cell, in our DFT code (170 atoms): 51 s on one H200.", "r²SCAN in our DFT code: both charges' relaxations, the points of both curves, and the searches for lower electronic states (169 atoms): 938 s on 32 vCPUs (AMD EPYC 9755).", "r²SCAN relaxation of the perfect supercell, and band edges in the primitive cell, in our DFT code (170 atoms): 30 s on 32 vCPUs (AMD EPYC)."]}